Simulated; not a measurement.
{"formula": "C12H14O4Zn", "space_group": "Cc", "property": "relaxed structure and formation energy", "method": {"name": "r²SCAN+rVV10", "program": "dft", "known_error": "On molecular and organic crystals with hydrogen in our tests, none with a Hubbard U, it put 14 formation energies 0.1 eV per atom below their measured enthalpies, and made volumes 5% too small, on average. Its competing phases and elements may have used one too. Put on one zero, their energies agreed within 0.13 meV per atom in nine of ten, but about one magnetic run in fifty ended in another state."}, "notes": ["The hull is built from a list of measured and predicted phases of these elements, in the same method. Most of those were relaxed by a learned potential and then loosely by DFT, which in a few left the potential's cell as it was.", "The formation energy leaves out zero-point energy, which matters with so much hydrogen.", "An organic compound can lie far above the hull and still keep, since its bonds change only over high barriers.", "The groups are judged by their atoms' distances, and leave out bonds to metals.", "A label such as H1 counts that element's sites, in the structure's order.", "The formation energy is relative to hcp Zn, H₂ molecules, graphite and O₂ molecules.", "Our list of phases has no other structure of this formula, so none was compared.", "The gap in r²SCAN+rVV10 is typically 20 to 30% too narrow, by our tests."], "values": {"formation_energy_eV_per_atom": -0.406, "energy_above_hull_meV_per_atom": 95, "cohesive_energy_eV_per_atom": 4.87, "band_gap_eV": 5.13, "gap_is_direct": true, "least_direct_gap_eV": 5.13, "density_g_per_cm3": 1.84, "volume_Å3_per_atom": 8.36, "magnetic_order": "none", "covalent_groups_of_non_metals_per_formula_unit": {"C12H14O4": 1}, "dimensions_of_bonding": 2, "is_polar": true, "nearest_neighbours_Å": {"H–C": 1.09, "C–O": 1.26, "C–C": 1.51, "Zn–O": 1.93}, "neighbours": {"Zn": "4 O (1 at 1.93, 1 at 1.94 and 2 at 1.95 Å) [ZnO₄, with angles of 96 to 131°]", "H1, H2, H3, H4, H5, H6, H7, H8, H9, H10, H11, H12, H13 and H14": "1 C at 1.09 to 1.10 Å", "C1 and C9": "1 H at 1.09 Å and 3 C at 1.53 Å", "C2, C4, C6, C10, C11 and C12": "2 H at 1.09 to 1.10 Å (107 to 108° apart) and 2 C at 1.53 to 1.55 Å (C–C–C 109 to 110°)", "C3 and C8": "4 C at 1.51 to 1.55 Å", "C5 and C7": "2 O at 1.26 to 1.27 Å (123 to 125° apart) and 1 C at 1.51 to 1.52 Å", "O1, O2, O3 and O4": "1 C at 1.26 to 1.27 Å and 1 Zn at 1.93 to 1.95 Å (C–O–Zn 114 to 140°)"}, "shortest_distances_of_other_pairs_Å": {"Zn–Zn": 3.65}, "lowest_mixture_of_other_formulas": [{"formula": "CH4", "space_group": "I-43m", "share_of_atoms": 0.323, "formation_energy_eV_per_atom": -0.258, "structure_is_from": "the Materials Project"}, {"formula": "C", "share_of_atoms": 0.323}, {"formula": "H2O", "space_group": "R-3", "share_of_atoms": 0.29, "formation_energy_eV_per_atom": -1.067, "structure_is_from": "the Materials Project"}, {"formula": "ZnO", "space_group": "P6_3mc", "share_of_atoms": 0.065, "formation_energy_eV_per_atom": -1.665, "structure_is_from": "the Materials Project"}], "energy_above_that_mixture_meV_per_atom": 95}, "structure": {"cell": {"a": 7.807, "b": 19.938, "c": 6.662, "beta": 90.83}, "sites": [["Zn", "4a", 0.0046, 0.0373, -0.0145], ["H", "4a", -0.0027, 0.4089, 0.3784], ["H", "4a", 0.0252, 0.2289, 0.2114], ["H", "4a", 0.0628, 0.4462, 0.8331], ["H", "4a", 0.0695, 0.2385, 0.8435], ["H", "4a", 0.1283, 0.3366, 0.3834], ["H", "4a", 0.1414, 0.1673, 0.571], ["H", "4a", 0.213, 0.0931, 0.691], ["H", "4a", 0.249, 0.3424, 0.8436], ["H", "4a", 0.2783, 0.298, 0.0713], ["H", "4a", 0.2919, 0.2074, 0.2574], ["H", "4a", 0.3181, 0.1934, 0.8749], ["H", "4a", 0.3287, 0.2713, 0.5789], ["H", "4a", 0.4635, 0.1611, 0.1594], ["H", "4a", 0.4578, 0.0265, 0.5512], ["C", "4a", 0.0286, 0.2827, 0.9278], ["C", "4a", 0.0369, 0.365, 0.2912], ["C", "4a", 0.1261, 0.3884, 0.0994], ["C", "4a", 0.1849, 0.3261, 0.9806], ["C", "4a", 0.2134, 0.0737, 0.2968], ["C", "4a", 0.2552, 0.1374, 0.6089], ["C", "4a", 0.2845, 0.429, 0.1544], ["C", "4a", 0.3436, 0.1147, 0.4139], ["C", "4a", 0.3813, 0.1783, 0.7367], ["C", "4a", 0.4028, 0.1767, 0.2985], ["C", "4a", 0.4393, 0.24, 0.6194], ["C", "4a", 0.4998, 0.071, 0.4696], ["O", "4a", 0.1379, 0.0998, 0.1464], ["O", "4a", 0.1834, 0.0145, 0.3551], ["O", "4a", 0.3121, 0.482, 0.0552], ["O", "4a", 0.3803, 0.4065, 0.2929]], "relaxed_in": "r²SCAN+rVV10", "before_relaxation": {"source": "a measured one from the Crystallography Open Database", "space_group": "Cc", "cell": {"a": 7.814, "b": 20.393, "c": 6.849, "beta": 92.48}, "sites": [["Zn", "4a", 0, 0.0347, 0], ["H", "4a", 0.0069, 0.3965, 0.3701], ["H", "4a", 0.0271, 0.2348, 0.171], ["H", "4a", 0.0442, 0.4478, 0.8742], ["H", "4a", 0.0636, 0.2524, 0.8351], ["H", "4a", 0.1257, 0.3344, 0.3634], ["H", "4a", 0.1564, 0.166, 0.5725], ["H", "4a", 0.2181, 0.1037, 0.6914], ["H", "4a", 0.2361, 0.3475, 0.8606], ["H", "4a", 0.2671, 0.3042, 0.0487], ["H", "4a", 0.2984, 0.1963, 0.2575], ["H", "4a", 0.3358, 0.1993, 0.8415], ["H", "4a", 0.3472, 0.2651, 0.5591], ["H", "4a", 0.4473, 0.1524, 0.1822], ["H", "4a", 0.4576, 0.0341, 0.5696], ["C", "4a", 0.0271, 0.289, 0.9161], ["C", "4a", 0.043, 0.3607, 0.2882], ["C", "4a", 0.1264, 0.3883, 0.1041], ["C", "4a", 0.1834, 0.3308, 0.9761], ["C", "4a", 0.2108, 0.0713, 0.3035], ["C", "4a", 0.2556, 0.1395, 0.6101], ["C", "4a", 0.28, 0.4301, 0.1633], ["C", "4a", 0.3365, 0.1119, 0.4265], ["C", "4a", 0.3879, 0.1815, 0.725], ["C", "4a", 0.396, 0.1694, 0.2983], ["C", "4a", 0.4451, 0.238, 0.5976], ["C", "4a", 0.4933, 0.0703, 0.4892], ["O", "4a", 0.1525, 0.0911, 0.1455], ["O", "4a", 0.1674, 0.019, 0.3777], ["O", "4a", 0.3213, 0.4836, 0.0769], ["O", "4a", 0.3982, 0.4106, 0.2926]]}}, "measured": ["Measured at 300 K: a = 7.814 Å, b = 20.393 Å, c = 6.849 Å and β = 92.48° (Nielsen et al., Journal of Materials Chemistry, 2008; COD 7201667). The relaxed volume is 4.9% smaller. In the measured cell, the relaxed fractional coordinates put every atom but H within 0.22 Å of its measured place, and every H within 0.33 Å. A measured place of H is often rough, above all where it was found with X-rays, which hardly see H and put it too near the atom that it is bonded to. One C atom's 2 nearest O in the measured crystal lie at a mean of 1.23 Å, and in the relaxed one the same atoms lie at a mean of 1.27 Å. Either the calculation or the measurement may be at fault, since published coordinates are often much less sure than the cell."], "notes_on_the_results": {"notes": ["DFT reaches this structure both by itself and after a learned potential has taken the relaxation's first steps. No distortion of lower symmetry was looked for, except any that an order of spins or orbitals brings, so the crystal may be unstable against one.", "The strongest bonds, judged by their lengths, form layers, and the shortest contact between those is H–H at 2.14 Å. Between atoms other than H it is C–O at 3.55 Å.", "No moments survive from a start with parallel spins.", "The band gap is direct, at Γ. The valence bands are as high at a point near k = (0.22, 0, −0.31), to within 0.01 eV. Here k is in the reciprocal axes of the conventional cell."]}, "run_times": {"relaxation_and_ground_state": ["The learned potential PET-MAD, first guess at the structure, which DFT may not use (62 atoms): 24 s on 4 vCPUs (Intel Xeon).", "r²SCAN+rVV10 single point, 2 runs (62 atoms, 24 k-points, spin-polarised): 20 to 23 s each on 16 vCPUs (AMD EPYC).", "r²SCAN+rVV10 relaxation, 4 runs (62 atoms): from 29 s (12 k-points, 8 steps) to 65 s (24 k-points, 11 steps) on 16 vCPUs (AMD EPYC), summing to 2.9 min.", "r²SCAN+rVV10 single point with band energies, 3 runs (62 atoms, 24 k-points): from 22 s (bands at 15 k-points) to 39 s (bands at 64 k-points) on 16 vCPUs (AMD EPYC), summing to 83 s.", "Together these used 81 vCPU-minutes."]}}